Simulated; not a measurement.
{"material": "Nb on ZnS(110)", "family": "semiconductors under one contact", "design": {"semiconductor": "ZnS", "face": "(110)", "contact": "Nb"}, "name": "Nb on ZnS(110)", "semiconductor": "ZnS", "semiconductor_face": "(110)", "contact": "Nb", "contact_structure": "bcc", "contact_space_group": "Im-3m", "spin": "none, so any magnetic order is left out", "terminating_element": null, "segregated_element": null, "method": "Periodic cells of alternating semiconductor and contact, each with two interfaces and its own orientation of the contact, which takes the strain. The learned potential PET-MAD chose each cell's endings and arrangement. Our DFT code then relaxed all but the semiconductor's middle in r²SCAN (PAW, 480 eV). A barrier joins r²SCAN's Fermi level to the bulk's HSE06 band edges through the electrostatic potential in that middle, with spin–orbit coupling in the valence edge. It and the interface energy are means of the cell's two interfaces. The interface energy is against the bulk semiconductor and the strained contact, whose strain energy is the learned potential's, at the chemical potentials given, which are in the middle of any range that is left free, and against the pure element for any added atoms. That with no reservoir has each cell at the potentials that favour it least, of those that the two crystals allow. A relaxation has settled once its forces are under 0.12 eV/Å and the next step promises under 0.03 eV, or once they are under 0.35 eV/Å and two steps have gained under 0.03 eV.", "check_against_measurements": {"summary": "The calculated electron barriers were compared with 84 published values, for cleanly laid metals and a few silicides on 16 semiconductors, and their difference between two semiconductors under one contact was 0.42 eV off (root mean square), or 0.38 eV without two partly finished cases. Diamond, SiC, GaN and ZnO were then set aside, as their barriers had been 0.6 to 1.2 eV off in separate checks of changing the contact, and on the other eleven it was 0.30 eV off, against 0.58 eV for predicting none, with barriers that were 0.16 eV too low on average, and nearly 0.4 eV on ZnS, ZnTe and CdTe. The difference between two contacts on one III–V crystal was worse than predicting none, and so was that between two nitrides or other such compounds on Si or Ge. On Ge, counting a later comparison, six of the seven contacts that were calculated under 0.35 eV measure 0.49 to 0.60. The ordered alloys, InAs, GaSb, AlSb, AlP, BP, BAs, BeTe, CdSe, the polar faces of CdS, compound contacts on any of these but Si and Ge, hole barriers, interface energies and the effect of changing the face are unchecked.", "properties": {"electron barrier": {"bar": "missed, with an error in a change of 0.42 eV, against a bar of 0.40 and 1.50 for predicting no change, once two partly finished cases are counted", "least_change_taken_as_resolved": "0.45 eV"}}, "failed": {"a barrier's change between two contacts on one III–V crystal": "an error in a change of 0.22 eV, against a bar of 0.40 and 0.17 for predicting no change", "a barrier's change between two nitrides or other such compounds on Si or Ge": "an error in a change of 0.36 eV, against a bar of 0.40 and 0.26 for predicting no change"}}, "notes": ["every interface is clean and at 0 K; the search lets the outer 3 to 4 Å of each crystal mix, which for a reactive metal can take up most or all of the contact, as that may be only 11 Å thick", "the search is short and can miss the lowest arrangement, and the barriers have no image lowering or band bending", "the k-mesh is shifted to leave out the zone's centre, so states at a band's very edge aren't sampled; a negative barrier means that the Fermi level lies in the band, and its size is rough", "VASP supplied the band edges' small steps from the k-mesh to the true extrema, and the spin–orbit shift"], "caution": "Some of these results are doubtful; see the notes after them.", "electron_barrier_eV": 1.11, "hole_barrier_eV": 2.25, "hse06_band_gap_eV": 3.36, "interface_energy_J_per_m2": 0.14, "interface_energy_with_no_reservoir_J_per_m2": 1.0, "values_are": "means over the cells", "cells_without_a_result": 0, "barrier_standard_error_eV": 0.15, "barrier_standard_error_is": "from the difference between a cell's two interfaces", "chemical_potentials_against_the_elements_eV": {"Zn": -0.98, "S": -0.98, "Nb": 0.0}, "cells": [{"contact_face": "(110)", "contact_strains_percent": [-0.1, -0.1], "area_angstrom2": 61.6, "formula": "Nb50S41Zn35", "electron_barrier_eV": 0.93, "hole_barrier_eV": 2.43, "interface_energy_J_per_m2": 0.09, "rough_electron_barriers_at_the_semiconductors_upper_and_lower_faces_from_the_field_in_its_middle_eV": [0.85, 1.01], "k_mesh": [4, 4, 1], "largest_force_eV_per_angstrom": 0.063, "relaxation_settled": true, "thickest_mixed_layer_angstrom": 0.7, "contact_atoms": 50, "contact_atoms_over_3.6_angstrom_from_the_semiconductors": 32, "structure_from_the_learned_potential": {"lattice_angstrom": [[3.81, 5.388, 0.0], [-7.62, 5.388, 0.0], [-4.603, 1.497, 39.297]], "species": ["Nb", "Nb", "Nb", "Nb", "Nb", "Nb", "Nb", "Nb", "Nb", "Nb", "Nb", "Nb", "Nb", "Nb", "Nb", "Nb", "S", "S", "S", "S", "Zn", "Nb", "S", "Zn", "Zn", "S", "S", "Zn", "S", "Zn", "Zn", "Zn", "S", "S", "S", "S", "S", "Zn", "Zn", "Zn", "S", "S", "S", "Zn", "Zn", "Zn", "S", "S", "S", "Zn", "Zn", "Zn", "S", "S", "S", "Zn", "Zn", "Zn", "S", "S", "S", "Zn", "Zn", "Zn", "S", "S", "S", "Zn", "Zn", "Zn", "S", "S", "S", "Zn", "Zn", "Zn", "S", "Zn", "Zn", "S", "S", "Zn", "Zn", "S", "S", "Zn", "Zn", "S", "Nb", "Zn", "S", "S", "S", "S", "Nb", "Nb", "Nb", "Nb", "Nb", "Nb", "Nb", "Nb", "Nb", "Nb", "Nb", "Nb", "Nb", "Nb", "Nb", "Nb", "Nb", "Nb", "Nb", "Nb", "Nb", "Nb", "Nb", "Nb", "Nb", "Nb", "Nb", "Nb", "Nb", "Nb", "Nb", "Nb"], "cartesian_positions_angstrom": [[2.875, 4.599, -16.187], [0.973, 1.925, -16.157], [-1.888, 1.933, -16.145], [-3.786, 7.279, -16.098], [-0.94, 7.272, -16.086], [-5.685, 4.577, -16.094], [-0.006, 4.611, -16.071], [-2.836, 4.602, -16.036], [0.971, 6.011, -13.806], [-0.017, 0.501, -13.825], [-4.816, 5.987, -13.779], [1.96, 3.38, -13.79], [-2.803, 8.575, -13.795], [-0.859, 3.239, -13.749], [-3.75, 3.246, -13.752], [-1.943, 5.933, -13.547], [1.131, 1.807, -12.149], [-0.215, 4.892, -11.947], [-3.607, 4.836, -11.842], [-4.06, 9.662, -11.818], [-2.175, 2.1, -11.617], [-4.12, 7.24, -11.47], [-2.007, 6.929, -9.643], [-0.128, 5.499, -9.616], [-3.753, 10.818, -9.601], [1.9, 6.711, -9.494], [-5.556, 6.622, -9.338], [-3.64, 5.365, -9.251], [-0.011, 4.078, -7.738], [-1.97, 8.081, -7.632], [-1.838, 2.657, -7.574], [-5.702, 8.126, -7.584], [-3.822, 9.48, -7.669], [-3.774, 3.923, -7.55], [-1.909, 6.733, -5.736], [-5.714, 6.749, -5.707], [-1.895, 1.317, -5.702], [-3.813, 5.392, -5.696], [-7.601, 5.381, -5.712], [-0.008, 5.368, -5.745], [-3.81, 4.041, -3.81], [-3.81, 9.429, -3.81], [0.0, 4.041, -3.81], [-1.905, 8.082, -3.81], [-5.715, 8.082, -3.81], [-1.905, 2.694, -3.81], [-1.905, 6.735, -1.905], [-5.715, 6.735, -1.905], [-1.905, 1.347, -1.905], [-3.81, 5.388, -1.905], [-3.81, 10.776, -1.905], [0.0, 5.388, -1.905], [-3.81, 4.041, 0.0], [-3.81, 9.429, 0.0], [0.0, 4.041, 0.0], [-1.905, 8.082, 0.0], [-5.715, 8.082, 0.0], [-1.905, 2.694, 0.0], [-1.905, 6.735, 1.905], [-5.715, 6.735, 1.905], [-1.905, 1.347, 1.905], [-3.81, 5.388, 1.905], [-7.62, 5.388, 1.905], [0.0, 5.388, 1.905], [-3.81, 4.041, 3.81], [-3.81, 9.429, 3.81], [0.0, 4.041, 3.81], [-1.905, 8.082, 3.81], [-5.715, 8.082, 3.81], [-1.905, 2.694, 3.81], [-1.916, 6.684, 5.659], [-5.71, 6.768, 5.762], [-1.903, 1.339, 5.716], [-3.839, 5.382, 5.696], [-7.606, 5.397, 5.715], [0.01, 5.357, 5.744], [-3.86, 3.919, 7.55], [-1.993, 8.044, 7.508], [-1.864, 2.717, 7.577], [0.025, 4.052, 7.72], [-3.794, 9.5, 7.688], [-5.677, 8.097, 7.693], [-3.911, 5.328, 9.297], [-2.046, 6.629, 9.304], [1.896, 6.756, 9.484], [-7.54, 5.517, 9.564], [-0.057, 5.432, 9.626], [-5.602, 6.846, 9.678], [-3.471, 7.428, 11.397], [-1.695, 2.096, 11.625], [-4.016, 9.82, 11.752], [-3.351, 5.034, 11.868], [0.145, 4.661, 11.932], [-1.168, 7.816, 11.958], [2.025, 3.427, 13.534], [-1.714, 6.026, 13.591], [0.134, 0.704, 13.676], [-3.629, 3.42, 13.714], [-4.632, 6.185, 13.73], [-2.69, 8.786, 13.729], [-0.782, 3.323, 13.803], [1.127, 6.074, 13.793], [3.024, 4.732, 16.009], [-5.558, 4.752, 16.03], [1.117, 2.056, 16.052], [-3.655, 7.446, 16.037], [0.173, 4.741, 16.055], [-0.807, 7.424, 16.068], [-2.7, 4.754, 16.072], [-1.749, 2.032, 16.128], [2.074, 3.391, 18.427], [-4.612, 6.095, 18.433], [-1.751, 6.087, 18.429], [-0.783, 3.386, 18.446], [0.168, 0.693, 18.443], [-2.702, 8.787, 18.412], [-3.658, 3.399, 18.436], [1.119, 6.08, 18.439], [1.117, 2.042, 20.837], [-5.557, 4.752, 20.816], [-2.692, 4.744, 20.796], [-1.731, 2.038, 20.828], [3.026, 4.743, 20.816], [-3.659, 7.447, 20.802], [-0.785, 7.436, 20.794], [0.184, 4.727, 20.806]]}, "structure_relaxed_in_r2scan": {"lattice_angstrom": [[3.81, 5.388, 0.0], [-7.62, 5.388, 0.0], [-4.673, 1.582, 39.09]], "species": ["Nb", "Nb", "Nb", "Nb", "Nb", "Nb", "Nb", "Nb", "Nb", "Nb", "Nb", "Nb", "Nb", "Nb", "Nb", "Nb", "S", "S", "S", "S", "Zn", "Nb", "S", "Zn", "Zn", "S", "S", "Zn", "S", "Zn", "Zn", "Zn", "S", "S", "S", "S", "S", "Zn", "Zn", "Zn", "S", "S", "S", "Zn", "Zn", "Zn", "S", "S", "S", "Zn", "Zn", "Zn", "S", "S", "S", "Zn", "Zn", "Zn", "S", "S", "S", "Zn", "Zn", "Zn", "S", "S", "S", "Zn", "Zn", "Zn", "S", "S", "S", "Zn", "Zn", "Zn", "S", "Zn", "Zn", "S", "S", "Zn", "Zn", "S", "S", "Zn", "Zn", "S", "Nb", "Zn", "S", "S", "S", "S", "Nb", "Nb", "Nb", "Nb", "Nb", "Nb", "Nb", "Nb", "Nb", "Nb", "Nb", "Nb", "Nb", "Nb", "Nb", "Nb", "Nb", "Nb", "Nb", "Nb", "Nb", "Nb", "Nb", "Nb", "Nb", "Nb", "Nb", "Nb", "Nb", "Nb", "Nb", "Nb"], "cartesian_positions_angstrom": [[2.931, 4.542, -16.178], [1.007, 1.867, -16.188], [-1.839, 1.842, -16.091], [-3.719, 7.2, -16.13], [-0.85, 7.166, -16.029], [-5.614, 4.473, -16.051], [0.028, 4.545, -16.055], [-2.794, 4.486, -16.038], [1.014, 5.924, -13.694], [0.029, 0.451, -13.838], [-4.782, 5.929, -13.811], [2.067, 3.294, -13.905], [-2.764, 8.543, -13.739], [-0.809, 3.155, -13.675], [-3.677, 3.189, -13.748], [-1.921, 5.879, -13.558], [1.145, 1.845, -12.212], [-0.305, 4.867, -11.88], [-3.684, 4.797, -11.833], [-4.089, 9.686, -11.781], [-2.229, 2.187, -11.546], [-4.038, 7.245, -11.534], [-2.037, 6.937, -9.631], [-0.173, 5.515, -9.604], [-3.769, 10.838, -9.645], [1.864, 6.722, -9.465], [-5.612, 6.687, -9.364], [-3.714, 5.426, -9.217], [-0.033, 4.093, -7.713], [-2.001, 8.099, -7.644], [-1.864, 2.678, -7.574], [-5.719, 8.15, -7.6], [-3.839, 9.508, -7.668], [-3.807, 3.944, -7.538], [-1.923, 6.744, -5.73], [-5.722, 6.763, -5.705], [-1.906, 1.329, -5.691], [-3.826, 5.403, -5.698], [-7.609, 5.394, -5.72], [-0.021, 5.383, -5.745], [-3.81, 4.041, -3.81], [-3.81, 9.429, -3.81], [0.0, 4.041, -3.81], [-1.905, 8.082, -3.81], [-5.715, 8.082, -3.81], [-1.905, 2.694, -3.81], [-1.905, 6.735, -1.905], [-5.715, 6.735, -1.905], [-1.905, 1.347, -1.905], [-3.81, 5.388, -1.905], [-3.81, 10.776, -1.905], [0.0, 5.388, -1.905], [-3.81, 4.041, 0.0], [-3.81, 9.429, 0.0], [0.0, 4.041, 0.0], [-1.905, 8.082, 0.0], [-5.715, 8.082, 0.0], [-1.905, 2.694, 0.0], [-1.905, 6.735, 1.905], [-5.715, 6.735, 1.905], [-1.905, 1.347, 1.905], [-3.81, 5.388, 1.905], [-7.62, 5.388, 1.905], [0.0, 5.388, 1.905], [-3.81, 4.041, 3.81], [-3.81, 9.429, 3.81], [0.0, 4.041, 3.81], [-1.905, 8.082, 3.81], [-5.715, 8.082, 3.81], [-1.905, 2.694, 3.81], [-1.919, 6.69, 5.659], [-5.713, 6.775, 5.762], [-1.901, 1.341, 5.707], [-3.843, 5.39, 5.694], [-7.607, 5.395, 5.731], [0.009, 5.362, 5.755], [-3.864, 3.922, 7.528], [-1.998, 8.046, 7.529], [-1.867, 2.718, 7.582], [0.017, 4.06, 7.718], [-3.8, 9.5, 7.696], [-5.686, 8.098, 7.72], [-3.931, 5.394, 9.218], [-2.045, 6.644, 9.32], [1.889, 6.75, 9.461], [-7.554, 5.503, 9.615], [-0.074, 5.444, 9.651], [-5.63, 6.843, 9.69], [-3.513, 7.429, 11.462], [-1.763, 2.163, 11.583], [-4.002, 9.835, 11.78], [-3.311, 5.034, 11.9], [0.146, 4.73, 11.956], [-1.198, 7.821, 11.988], [2.032, 3.403, 13.595], [-1.665, 6.002, 13.627], [0.159, 0.722, 13.692], [-3.592, 3.376, 13.722], [-4.63, 6.154, 13.75], [-2.703, 8.776, 13.749], [-0.754, 3.291, 13.766], [1.212, 6.097, 13.776], [3.026, 4.734, 16.036], [-5.557, 4.753, 16.037], [1.111, 2.049, 16.072], [-3.647, 7.442, 16.067], [0.202, 4.719, 16.101], [-0.775, 7.414, 16.079], [-2.673, 4.747, 16.06], [-1.742, 2.023, 16.111], [2.077, 3.391, 18.413], [-4.611, 6.111, 18.369], [-1.749, 6.093, 18.371], [-0.768, 3.373, 18.371], [0.187, 0.661, 18.38], [-2.715, 8.777, 18.346], [-3.663, 3.413, 18.352], [1.126, 6.075, 18.4], [1.114, 2.014, 20.696], [-5.57, 4.75, 20.679], [-2.693, 4.751, 20.646], [-1.713, 2.031, 20.688], [3.024, 4.722, 20.694], [-3.68, 7.455, 20.69], [-0.779, 7.444, 20.698], [0.193, 4.697, 20.701]]}}, {"contact_face": "(100)", "contact_strains_percent": [-0.1, -5.8], "area_angstrom2": 61.6, "formula": "Nb47S45Zn37", "electron_barrier_eV": 1.01, "hole_barrier_eV": 2.35, "interface_energy_J_per_m2": 0.02, "rough_electron_barriers_at_the_semiconductors_upper_and_lower_faces_from_the_field_in_its_middle_eV": [1.46, 0.55], "depth_of_the_deepest_atom_whose_bonding_differs_from_the_bulks_angstrom": 4.2, "k_mesh": [4, 4, 1], "largest_force_eV_per_angstrom": 0.05, "relaxation_settled": true, "thickest_mixed_layer_angstrom": 0.6, "contact_atoms": 47, "contact_atoms_over_3.6_angstrom_from_the_semiconductors": 23, "structure_from_the_learned_potential": {"lattice_angstrom": [[3.81, 5.388, 0.0], [-7.62, 5.388, 0.0], [-0.636, 2.21, 40.659]], "species": ["Nb", "Nb", "Nb", "Nb", "Nb", "Nb", "Nb", "Nb", "Nb", "Nb", "Nb", "Nb", "S", "S", "S", "S", "S", "S", "Zn", "S", "S", "Zn", "Zn", "Zn", "Zn", "S", "S", "Zn", "S", "Zn", "Zn", "Zn", "Zn", "S", "S", "S", "S", "S", "S", "Zn", "Zn", "Zn", "S", "S", "S", "Zn", "Zn", "Zn", "S", "S", "S", "Zn", "Zn", "Zn", "S", "S", "S", "Zn", "Zn", "Zn", "S", "S", "S", "Zn", "Zn", "Zn", "S", "S", "S", "Zn", "Zn", "Zn", "S", "S", "S", "Zn", "Zn", "Zn", "Zn", "S", "S", "S", "Zn", "Zn", "Zn", "Zn", "S", "S", "S", "S", "S", "S", "S", "Nb", "Nb", "Nb", "Nb", "Nb", "Zn", "Nb", "Nb", "Nb", "Nb", "Nb", "Nb", "Nb", "Nb", "Nb", "Nb", "Nb", "Nb", "Nb", "Nb", "Nb", "Nb", "Nb", "Nb", "Nb", "Nb", "Nb", "Nb", "Nb", "Nb", "Nb", "Nb", "Nb", "Nb", "Nb", "Nb"], "cartesian_positions_angstrom": [[-4.382, 6.522, -17.872], [-2.479, 9.212, -17.876], [2.597, 5.627, -17.85], [0.693, 2.938, -17.851], [0.063, 7.419, -17.848], [-1.837, 4.726, -17.853], [4.829, 6.073, -16.13], [2.914, 3.396, -16.102], [-0.254, 9.669, -16.122], [-2.14, 6.968, -16.092], [2.282, 7.87, -16.062], [0.387, 5.193, -15.992], [2.632, 5.632, -15.054], [-4.378, 6.529, -15.107], [-2.474, 9.22, -15.109], [0.709, 2.899, -15.075], [0.061, 7.453, -15.032], [-1.873, 4.726, -15.052], [0.242, 4.893, -13.365], [-3.627, 9.546, -11.564], [-0.076, 3.957, -11.332], [2.086, 3.082, -10.998], [-1.524, 8.691, -10.9], [-2.651, 3.239, -10.818], [-3.807, 5.239, -9.678], [-1.932, 6.728, -9.614], [-5.641, 6.719, -9.549], [-3.798, 10.84, -9.644], [1.861, 6.78, -9.568], [-0.022, 5.419, -9.481], [-1.928, 8.069, -7.635], [-5.673, 8.089, -7.6], [-1.911, 2.684, -7.576], [-3.804, 9.484, -7.691], [-3.813, 4.045, -7.62], [0.009, 4.022, -7.627], [-1.907, 6.739, -5.736], [-5.708, 6.737, -5.723], [-1.903, 1.33, -5.712], [-3.807, 5.391, -5.698], [-7.611, 5.378, -5.719], [-0.004, 5.38, -5.708], [-3.81, 4.041, -3.81], [-3.81, 9.429, -3.81], [0.0, 4.041, -3.81], [-1.905, 8.082, -3.81], [-5.715, 8.082, -3.81], [-1.905, 2.694, -3.81], [-1.905, 6.735, -1.905], [-5.715, 6.735, -1.905], [-1.905, 1.347, -1.905], [-3.81, 5.388, -1.905], [-3.81, 10.776, -1.905], [0.0, 5.388, -1.905], [-3.81, 4.041, 0.0], [-3.81, 9.429, 0.0], [0.0, 4.041, 0.0], [-1.905, 8.082, 0.0], [-5.715, 8.082, 0.0], [-1.905, 2.694, 0.0], [-1.905, 6.735, 1.905], [-5.715, 6.735, 1.905], [-1.905, 1.347, 1.905], [-3.81, 5.388, 1.905], [-7.62, 5.388, 1.905], [0.0, 5.388, 1.905], [-3.81, 4.041, 3.81], [-3.81, 9.429, 3.81], [0.0, 4.041, 3.81], [-1.905, 8.082, 3.81], [-5.715, 8.082, 3.81], [-1.905, 2.694, 3.81], [-1.918, 6.743, 5.691], [-5.703, 6.687, 5.71], [-1.901, 1.376, 5.764], [-3.775, 5.355, 5.74], [-7.643, 5.346, 5.782], [-0.004, 5.44, 5.67], [1.985, 3.027, 7.174], [-0.011, 4.045, 7.529], [-3.821, 3.967, 7.664], [-3.806, 9.525, 7.746], [-2.034, 8.116, 7.569], [-1.837, 2.588, 7.798], [0.224, 5.454, 9.366], [-3.507, 5.286, 9.456], [-1.823, 6.737, 9.388], [2.134, 6.68, 9.704], [0.55, 3.445, 10.863], [-4.84, 6.394, 11.384], [-3.006, 9.195, 11.558], [-2.252, 4.522, 11.621], [-0.169, 7.274, 11.825], [-1.573, 2.217, 12.112], [-2.579, 6.897, 12.375], [-5.231, 8.639, 12.514], [-4.526, 4.167, 12.528], [-0.014, 5.002, 12.661], [-7.045, 5.986, 12.796], [-4.747, 6.412, 14.231], [-2.887, 9.066, 14.255], [2.204, 5.5, 14.282], [-2.224, 4.575, 14.277], [0.306, 2.773, 14.357], [-0.274, 7.314, 14.37], [-2.537, 6.854, 15.957], [-0.015, 5.078, 16.019], [-5.082, 8.644, 15.938], [-4.432, 4.176, 15.896], [-1.877, 2.358, 16.029], [-6.973, 5.93, 15.99], [-4.739, 6.423, 17.666], [-2.208, 4.642, 17.705], [0.337, 2.832, 17.723], [-2.839, 9.117, 17.668], [-0.299, 7.341, 17.705], [2.241, 5.521, 17.725], [-6.946, 5.998, 19.408], [-4.406, 4.214, 19.405], [-1.867, 2.419, 19.432], [-5.042, 8.697, 19.412], [-2.505, 6.909, 19.403], [0.038, 5.114, 19.431], [2.27, 5.579, 21.167], [-2.804, 9.166, 21.154], [-0.266, 7.38, 21.156], [0.369, 2.884, 21.158], [-4.711, 6.475, 21.147], [-2.172, 4.685, 21.17]]}, "structure_relaxed_in_r2scan": {"lattice_angstrom": [[3.81, 5.388, 0.0], [-7.62, 5.388, 0.0], [-0.674, 2.148, 40.603]], "species": ["Nb", "Nb", "Nb", "Nb", "Nb", "Nb", "Nb", "Nb", "Nb", "Nb", "Nb", "Nb", "S", "S", "S", "S", "S", "S", "Zn", "S", "S", "Zn", "Zn", "Zn", "Zn", "S", "S", "Zn", "S", "Zn", "Zn", "Zn", "Zn", "S", "S", "S", "S", "S", "S", "Zn", "Zn", "Zn", "S", "S", "S", "Zn", "Zn", "Zn", "S", "S", "S", "Zn", "Zn", "Zn", "S", "S", "S", "Zn", "Zn", "Zn", "S", "S", "S", "Zn", "Zn", "Zn", "S", "S", "S", "Zn", "Zn", "Zn", "S", "S", "S", "Zn", "Zn", "Zn", "Zn", "S", "S", "S", "Zn", "Zn", "Zn", "Zn", "S", "S", "S", "S", "S", "S", "S", "Nb", "Nb", "Nb", "Nb", "Nb", "Zn", "Nb", "Nb", "Nb", "Nb", "Nb", "Nb", "Nb", "Nb", "Nb", "Nb", "Nb", "Nb", "Nb", "Nb", "Nb", "Nb", "Nb", "Nb", "Nb", "Nb", "Nb", "Nb", "Nb", "Nb", "Nb", "Nb", "Nb", "Nb", "Nb", "Nb"], "cartesian_positions_angstrom": [[-4.376, 6.543, -17.857], [-2.465, 9.241, -17.868], [2.606, 5.653, -17.845], [0.701, 2.957, -17.84], [0.076, 7.442, -17.846], [-1.831, 4.746, -17.846], [4.839, 6.096, -16.132], [2.919, 3.412, -16.111], [-0.247, 9.687, -16.129], [-2.129, 6.989, -16.103], [2.289, 7.89, -16.045], [0.394, 5.214, -15.961], [2.635, 5.643, -15.012], [-4.368, 6.552, -15.067], [-2.469, 9.236, -15.083], [0.723, 2.931, -15.008], [0.057, 7.466, -14.976], [-1.857, 4.754, -15.003], [0.257, 4.964, -13.302], [-3.661, 9.522, -11.562], [-0.129, 3.919, -11.308], [2.049, 3.05, -11.024], [-1.56, 8.691, -10.907], [-2.56, 3.317, -10.795], [-3.781, 5.244, -9.668], [-1.925, 6.744, -9.593], [-5.647, 6.689, -9.555], [-3.826, 10.83, -9.662], [1.844, 6.761, -9.573], [-0.032, 5.406, -9.485], [-1.936, 8.071, -7.631], [-5.68, 8.07, -7.613], [-1.916, 2.657, -7.597], [-3.816, 9.475, -7.686], [-3.817, 4.028, -7.614], [0.0, 4.006, -7.618], [-1.909, 6.733, -5.73], [-5.713, 6.731, -5.721], [-1.908, 1.326, -5.707], [-3.81, 5.383, -5.71], [-7.618, 5.37, -5.726], [-0.006, 5.371, -5.716], [-3.81, 4.041, -3.81], [-3.81, 9.429, -3.81], [0.0, 4.041, -3.81], [-1.905, 8.082, -3.81], [-5.715, 8.082, -3.81], [-1.905, 2.694, -3.81], [-1.905, 6.735, -1.905], [-5.715, 6.735, -1.905], [-1.905, 1.347, -1.905], [-3.81, 5.388, -1.905], [-3.81, 10.776, -1.905], [0.0, 5.388, -1.905], [-3.81, 4.041, 0.0], [-3.81, 9.429, 0.0], [0.0, 4.041, 0.0], [-1.905, 8.082, 0.0], [-5.715, 8.082, 0.0], [-1.905, 2.694, 0.0], [-1.905, 6.735, 1.905], [-5.715, 6.735, 1.905], [-1.905, 1.347, 1.905], [-3.81, 5.388, 1.905], [-7.62, 5.388, 1.905], [0.0, 5.388, 1.905], [-3.81, 4.041, 3.81], [-3.81, 9.429, 3.81], [0.0, 4.041, 3.81], [-1.905, 8.082, 3.81], [-5.715, 8.082, 3.81], [-1.905, 2.694, 3.81], [-1.923, 6.742, 5.69], [-5.713, 6.693, 5.708], [-1.909, 1.371, 5.748], [-3.781, 5.359, 5.749], [-7.651, 5.352, 5.79], [-0.013, 5.435, 5.689], [1.965, 3.026, 7.197], [-0.028, 4.047, 7.552], [-3.842, 3.965, 7.642], [-3.816, 9.523, 7.739], [-2.044, 8.109, 7.589], [-1.868, 2.583, 7.799], [0.216, 5.454, 9.407], [-3.54, 5.256, 9.468], [-1.86, 6.724, 9.409], [2.112, 6.697, 9.689], [0.574, 3.4, 10.922], [-4.801, 6.393, 11.376], [-2.923, 9.186, 11.567], [-2.196, 4.529, 11.592], [-0.167, 7.246, 11.816], [-1.629, 2.231, 12.169], [-2.532, 6.881, 12.352], [-5.137, 8.686, 12.506], [-4.463, 4.157, 12.513], [0.004, 5.005, 12.675], [-7.047, 5.99, 12.72], [-4.747, 6.444, 14.219], [-2.855, 9.104, 14.268], [2.252, 5.531, 14.304], [-2.203, 4.594, 14.289], [0.368, 2.794, 14.342], [-0.241, 7.331, 14.356], [-2.531, 6.878, 15.969], [0.001, 5.093, 16.016], [-5.059, 8.683, 15.944], [-4.43, 4.208, 15.898], [-1.861, 2.398, 16.01], [-6.957, 5.974, 15.978], [-4.742, 6.445, 17.652], [-2.216, 4.657, 17.668], [0.337, 2.868, 17.672], [-2.839, 9.14, 17.644], [-0.302, 7.358, 17.664], [2.236, 5.541, 17.685], [-6.966, 6.005, 19.389], [-4.426, 4.21, 19.383], [-1.886, 2.406, 19.397], [-5.047, 8.692, 19.393], [-2.515, 6.907, 19.398], [0.02, 5.112, 19.396], [2.243, 5.549, 21.121], [-2.822, 9.141, 21.118], [-0.29, 7.353, 21.118], [0.348, 2.862, 21.104], [-4.733, 6.451, 21.098], [-2.194, 4.654, 21.127]]}}, {"contact_face": "(110)", "contact_strains_percent": [-1.6, -1.6], "area_angstrom2": 82.1, "formula": "Nb66S60Zn52", "electron_barrier_eV": 1.38, "hole_barrier_eV": 1.98, "interface_energy_J_per_m2": 0.32, "k_mesh": [6, 2, 1], "largest_force_eV_per_angstrom": 0.058, "relaxation_settled": true, "thickest_mixed_layer_angstrom": 0.0, "contact_atoms": 66, "contact_atoms_over_3.6_angstrom_from_the_semiconductors": 44, "structure_from_the_learned_potential": {"lattice_angstrom": [[0.0, 5.388, 0.0], [-15.24, 0.0, 0.0], [-4.618, -1.379, 41.695]], "species": ["Nb", "Nb", "Nb", "Nb", "Nb", "Nb", "Nb", "Nb", "Nb", "Nb", "Nb", "Nb", "Nb", "Nb", "Nb", "Nb", "Nb", "Nb", "Nb", "Nb", "Nb", "Nb", "S", "S", "S", "S", "S", "S", "Zn", "Zn", "S", "Zn", "Zn", "Zn", "S", "S", "S", "Zn", "S", "Zn", "S", "S", "S", "Zn", "Zn", "Zn", "Zn", "Zn", "Zn", "Zn", "S", "S", "S", "S", "S", "S", "S", "S", "Zn", "Zn", "Zn", "Zn", "S", "S", "S", "S", "Zn", "Zn", "Zn", "Zn", "S", "S", "S", "S", "Zn", "Zn", "Zn", "Zn", "S", "S", "S", "S", "Zn", "Zn", "Zn", "Zn", "S", "S", "S", "S", "Zn", "Zn", "Zn", "Zn", "S", "S", "S", "S", "Zn", "Zn", "Zn", "Zn", "S", "S", "S", "S", "Zn", "Zn", "Zn", "Zn", "S", "S", "Zn", "S", "S", "Zn", "Zn", "Zn", "Zn", "Zn", "S", "S", "Zn", "Zn", "S", "S", "Zn", "Zn", "S", "S", "S", "S", "S", "S", "Nb", "Nb", "Nb", "Nb", "Nb", "Nb", "Nb", "Nb", "Nb", "Nb", "Nb", "Nb", "Nb", "Nb", "Nb", "Nb", "Nb", "Nb", "Nb", "Nb", "Nb", "Nb", "Nb", "Nb", "Nb", "Nb", "Nb", "Nb", "Nb", "Nb", "Nb", "Nb", "Nb", "Nb", "Nb", "Nb", "Nb", "Nb", "Nb", "Nb", "Nb", "Nb", "Nb", "Nb"], "cartesian_positions_angstrom": [[-0.842, 3.468, -18.361], [-3.7, 2.858, -18.348], [-14.685, 0.98, -18.3], [-2.303, 0.424, -18.355], [-6.513, 2.256, -18.24], [-5.088, 5.279, -18.282], [-13.299, 3.893, -18.17], [-7.885, 4.717, -18.138], [-11.94, 1.41, -18.033], [-10.594, 4.281, -18.018], [-9.244, 1.807, -18.016], [-1.575, 2.017, -16.141], [-5.706, 3.683, -15.971], [-0.223, 5.027, -15.952], [-7.044, 0.723, -15.78], [-2.952, 4.379, -15.891], [-4.301, 1.336, -15.864], [-14.098, 2.574, -15.782], [-12.696, 5.422, -15.724], [-9.841, 0.311, -15.566], [-8.499, 3.179, -15.561], [-11.357, 2.878, -15.456], [-0.756, 3.363, -14.316], [-5.142, 5.153, -14.209], [-2.223, 0.682, -14.275], [-6.547, 2.4, -14.052], [-12.989, 1.656, -13.761], [-9.75, 1.999, -13.703], [-8.065, 4.918, -13.488], [-11.378, 4.81, -13.42], [-3.756, 4.047, -11.546], [-13.407, 2.703, -11.458], [-5.695, 2.9, -11.418], [-9.556, 2.736, -11.378], [-15.185, 4.109, -11.453], [-7.683, 4.126, -11.375], [-11.46, 4.041, -11.298], [-1.845, 2.988, -11.03], [-5.712, 1.374, -9.64], [-3.818, 5.347, -9.639], [-13.335, 1.369, -9.55], [-9.535, 1.372, -9.528], [-1.885, 1.29, -9.509], [-15.184, 5.334, -9.528], [-7.617, 5.463, -9.466], [-11.452, 5.443, -9.438], [-5.685, 2.688, -7.671], [-1.916, 2.672, -7.614], [-13.35, 2.702, -7.624], [-9.519, 2.728, -7.606], [-3.808, 4.057, -7.66], [-7.599, 4.053, -7.627], [-11.434, 4.052, -7.591], [-0.011, 4.034, -7.591], [-13.338, 1.351, -5.721], [-9.516, 1.352, -5.725], [-5.707, 1.359, -5.745], [-1.914, 1.341, -5.706], [-11.431, 0.016, -5.688], [-7.604, 0.006, -5.703], [-3.814, -0.013, -5.725], [-0.004, 0.003, -5.701], [-11.43, 4.041, -3.81], [-7.62, 4.041, -3.81], [-3.81, 4.041, -3.81], [0.0, 4.041, -3.81], [-9.525, 2.694, -3.81], [-5.715, 2.694, -3.81], [-1.905, 2.694, -3.81], [-13.335, 2.694, -3.81], [-9.525, 1.347, -1.905], [-5.715, 1.347, -1.905], [-1.905, 1.347, -1.905], [-13.335, 1.347, -1.905], [-7.62, 0.0, -1.905], [-3.81, 0.0, -1.905], [0.0, 0.0, -1.905], [-11.43, 0.0, -1.905], [-7.62, 4.041, 0.0], [-3.81, 4.041, 0.0], [0.0, 4.041, 0.0], [-11.43, 4.041, 0.0], [-5.715, 2.694, 0.0], [-1.905, 2.694, 0.0], [-13.335, 2.694, 0.0], [-9.525, 2.694, 0.0], [-5.715, 1.347, 1.905], [-1.905, 1.347, 1.905], [-13.335, 1.347, 1.905], [-9.525, 1.347, 1.905], [-3.81, 0.0, 1.905], [0.0, 0.0, 1.905], [-11.43, 0.0, 1.905], [-7.62, 0.0, 1.905], [-3.81, 4.041, 3.81], [0.0, 4.041, 3.81], [-11.43, 4.041, 3.81], [-7.62, 4.041, 3.81], [-1.905, 2.694, 3.81], [-13.335, 2.694, 3.81], [-9.525, 2.694, 3.81], [-5.715, 2.694, 3.81], [-1.897, 1.329, 5.718], [-13.337, 1.346, 5.711], [-9.528, 1.36, 5.712], [-5.713, 1.338, 5.698], [0.014, -0.018, 5.729], [-11.441, 0.005, 5.718], [-7.619, -0.001, 5.731], [-3.809, -0.019, 5.711], [-3.798, 3.95, 7.596], [-15.191, 4.002, 7.638], [-9.553, 2.822, 7.526], [-11.48, 4.089, 7.661], [-7.628, 4.092, 7.692], [-1.842, 2.683, 7.618], [-5.777, 2.657, 7.622], [-13.315, 2.617, 7.661], [-3.865, 0.204, 9.17], [-14.996, 5.316, 9.521], [-9.591, 1.444, 9.382], [-1.787, 1.154, 9.418], [-11.529, 5.545, 9.477], [-7.638, 0.169, 9.542], [-5.719, 1.377, 9.506], [-13.355, 1.485, 9.649], [-9.754, 2.198, 11.504], [-1.554, 1.758, 11.569], [-14.723, 4.378, 11.901], [-11.469, 4.896, 11.899], [-8.244, 5.219, 11.975], [-2.652, 3.91, 12.078], [-6.846, 2.673, 12.18], [-4.099, 1.083, 12.248], [-13.827, 0.526, 13.642], [-9.734, 3.999, 13.62], [-1.343, 5.279, 13.713], [-12.559, 3.442, 13.581], [-8.308, 1.516, 13.77], [-15.28, 2.834, 13.745], [-11.115, 1.102, 13.759], [-6.909, 4.39, 13.904], [-2.782, 2.298, 13.943], [-4.15, 4.751, 13.958], [-5.536, 1.866, 14.051], [-11.819, 4.898, 16.049], [-14.514, 4.384, 16.08], [-13.169, 1.959, 16.107], [-9.081, 5.4, 16.152], [-10.436, 2.493, 16.136], [-0.645, 1.393, 16.198], [-1.998, 3.847, 16.238], [-7.664, 2.934, 16.235], [-3.426, 0.876, 16.313], [-6.273, 0.436, 16.346], [-4.818, 3.367, 16.378], [-4.092, 4.851, 18.677], [-2.68, 2.393, 18.689], [-1.301, 5.334, 18.663], [-6.967, 4.4, 18.628], [-5.529, 1.929, 18.668], [-9.774, 3.917, 18.573], [-8.384, 1.469, 18.603], [-12.5, 3.408, 18.581], [-11.144, 0.965, 18.58], [-15.189, 2.898, 18.644], [-13.844, 0.459, 18.612], [-4.788, 3.445, 21.016], [-3.374, 0.98, 21.07], [-1.983, 3.904, 21.119], [-7.645, 2.947, 20.992], [-6.22, 0.51, 20.984], [-10.45, 2.416, 21.017], [-9.056, 5.375, 20.995], [-13.184, 1.915, 21.119], [-11.826, 4.852, 21.06], [-0.631, 1.435, 21.162], [-14.523, 4.371, 21.149]]}, "structure_relaxed_in_r2scan": {"lattice_angstrom": [[0.0, 5.388, 0.0], [-15.24, 0.0, 0.0], [-4.629, -1.393, 41.586]], "species": ["Nb", "Nb", "Nb", "Nb", "Nb", "Nb", "Nb", "Nb", "Nb", "Nb", "Nb", "Nb", "Nb", "Nb", "Nb", "Nb", "Nb", "Nb", "Nb", "Nb", "Nb", "Nb", "S", "S", "S", "S", "S", "S", "Zn", "Zn", "S", "Zn", "Zn", "Zn", "S", "S", "S", "Zn", "S", "Zn", "S", "S", "S", "Zn", "Zn", "Zn", "Zn", "Zn", "Zn", "Zn", "S", "S", "S", "S", "S", "S", "S", "S", "Zn", "Zn", "Zn", "Zn", "S", "S", "S", "S", "Zn", "Zn", "Zn", "Zn", "S", "S", "S", "S", "Zn", "Zn", "Zn", "Zn", "S", "S", "S", "S", "Zn", "Zn", "Zn", "Zn", "S", "S", "S", "S", "Zn", "Zn", "Zn", "Zn", "S", "S", "S", "S", "Zn", "Zn", "Zn", "Zn", "S", "S", "S", "S", "Zn", "Zn", "Zn", "Zn", "S", "S", "Zn", "S", "S", "Zn", "Zn", "Zn", "Zn", "Zn", "S", "S", "Zn", "Zn", "S", "S", "Zn", "Zn", "S", "S", "S", "S", "S", "S", "Nb", "Nb", "Nb", "Nb", "Nb", "Nb", "Nb", "Nb", "Nb", "Nb", "Nb", "Nb", "Nb", "Nb", "Nb", "Nb", "Nb", "Nb", "Nb", "Nb", "Nb", "Nb", "Nb", "Nb", "Nb", "Nb", "Nb", "Nb", "Nb", "Nb", "Nb", "Nb", "Nb", "Nb", "Nb", "Nb", "Nb", "Nb", "Nb", "Nb", "Nb", "Nb", "Nb", "Nb"], "cartesian_positions_angstrom": [[-0.832, 3.477, -18.348], [-3.687, 2.906, -18.314], [-14.682, 0.988, -18.268], [-2.277, 0.46, -18.346], [-6.503, 2.298, -18.214], [-5.076, 5.321, -18.278], [-13.287, 3.884, -18.182], [-7.874, 4.736, -18.123], [-11.943, 1.395, -18.069], [-10.59, 4.277, -18.022], [-9.251, 1.812, -18.032], [-1.574, 2.081, -16.099], [-5.713, 3.677, -15.939], [-0.211, 5.061, -15.92], [-7.041, 0.724, -15.789], [-2.97, 4.409, -15.901], [-4.294, 1.361, -15.884], [-14.069, 2.617, -15.788], [-12.677, 5.432, -15.742], [-9.844, 0.297, -15.592], [-8.516, 3.182, -15.58], [-11.344, 2.894, -15.509], [-0.672, 3.371, -14.276], [-5.117, 5.176, -14.202], [-2.189, 0.684, -14.268], [-6.58, 2.398, -14.019], [-13.052, 1.59, -13.764], [-9.79, 1.958, -13.714], [-8.011, 4.872, -13.493], [-11.433, 4.853, -13.427], [-3.75, 4.016, -11.545], [-13.414, 2.688, -11.465], [-5.702, 2.888, -11.416], [-9.571, 2.707, -11.423], [-15.182, 4.11, -11.406], [-7.694, 4.106, -11.364], [-11.47, 4.036, -11.33], [-1.835, 2.964, -11.028], [-5.714, 1.358, -9.635], [-3.82, 5.331, -9.652], [-13.329, 1.362, -9.538], [-9.545, 1.368, -9.539], [-1.889, 1.274, -9.496], [-15.18, 5.336, -9.495], [-7.63, 5.458, -9.471], [-11.452, 5.423, -9.46], [-5.689, 2.68, -7.678], [-1.922, 2.666, -7.613], [-13.345, 2.7, -7.624], [-9.523, 2.722, -7.618], [-3.812, 4.048, -7.658], [-7.604, 4.045, -7.628], [-11.432, 4.048, -7.595], [-0.012, 4.021, -7.573], [-13.334, 1.349, -5.717], [-9.516, 1.352, -5.726], [-5.711, 1.356, -5.743], [-1.917, 1.337, -5.702], [-11.429, 0.014, -5.699], [-7.607, 0.002, -5.713], [-3.818, -0.018, -5.734], [-0.004, 0.005, -5.704], [-11.43, 4.041, -3.81], [-7.62, 4.041, -3.81], [-3.81, 4.041, -3.81], [0.0, 4.041, -3.81], [-9.525, 2.694, -3.81], [-5.715, 2.694, -3.81], [-1.905, 2.694, -3.81], [-13.335, 2.694, -3.81], [-9.525, 1.347, -1.905], [-5.715, 1.347, -1.905], [-1.905, 1.347, -1.905], [-13.335, 1.347, -1.905], [-7.62, 0.0, -1.905], [-3.81, 0.0, -1.905], [0.0, 0.0, -1.905], [-11.43, 0.0, -1.905], [-7.62, 4.041, 0.0], [-3.81, 4.041, 0.0], [0.0, 4.041, 0.0], [-11.43, 4.041, 0.0], [-5.715, 2.694, 0.0], [-1.905, 2.694, 0.0], [-13.335, 2.694, 0.0], [-9.525, 2.694, 0.0], [-5.715, 1.347, 1.905], [-1.905, 1.347, 1.905], [-13.335, 1.347, 1.905], [-9.525, 1.347, 1.905], [-3.81, 0.0, 1.905], [0.0, 0.0, 1.905], [-11.43, 0.0, 1.905], [-7.62, 0.0, 1.905], [-3.81, 4.041, 3.81], [0.0, 4.041, 3.81], [-11.43, 4.041, 3.81], [-7.62, 4.041, 3.81], [-1.905, 2.694, 3.81], [-13.335, 2.694, 3.81], [-9.525, 2.694, 3.81], [-5.715, 2.694, 3.81], [-1.895, 1.328, 5.715], [-13.334, 1.35, 5.716], [-9.534, 1.358, 5.711], [-5.713, 1.336, 5.69], [0.017, -0.016, 5.734], [-11.444, 0.001, 5.729], [-7.621, 0.003, 5.734], [-3.808, -0.019, 5.721], [-3.797, 3.949, 7.603], [-15.185, 4.001, 7.643], [-9.564, 2.813, 7.533], [-11.484, 4.092, 7.681], [-7.637, 4.08, 7.681], [-1.838, 2.686, 7.618], [-5.779, 2.656, 7.618], [-13.313, 2.604, 7.683], [-3.849, 0.186, 9.206], [-14.998, 5.325, 9.53], [-9.605, 1.442, 9.389], [-1.781, 1.166, 9.416], [-11.548, 5.545, 9.518], [-7.65, 0.166, 9.529], [-5.72, 1.356, 9.48], [-13.364, 1.498, 9.686], [-9.697, 2.267, 11.5], [-1.519, 1.756, 11.574], [-14.72, 4.337, 11.95], [-11.513, 4.947, 11.952], [-8.281, 5.235, 11.98], [-2.642, 3.936, 12.071], [-6.826, 2.725, 12.121], [-4.113, 1.069, 12.208], [-13.799, 0.5, 13.701], [-9.773, 4.031, 13.658], [-1.277, 5.238, 13.74], [-12.547, 3.445, 13.661], [-8.316, 1.569, 13.762], [-15.227, 2.763, 13.792], [-11.108, 1.163, 13.783], [-6.917, 4.407, 13.89], [-2.741, 2.254, 13.905], [-4.128, 4.746, 13.948], [-5.541, 1.874, 13.971], [-11.803, 4.907, 16.119], [-14.508, 4.371, 16.149], [-13.154, 1.95, 16.158], [-9.085, 5.435, 16.148], [-10.432, 2.516, 16.154], [-0.644, 1.354, 16.219], [-2.003, 3.804, 16.228], [-7.668, 2.947, 16.222], [-3.427, 0.87, 16.29], [-6.278, 0.445, 16.297], [-4.824, 3.361, 16.321], [-4.11, 4.828, 18.58], [-2.692, 2.354, 18.605], [-1.306, 5.284, 18.607], [-6.971, 4.422, 18.55], [-5.546, 1.93, 18.589], [-9.784, 3.952, 18.546], [-8.389, 1.5, 18.541], [-12.49, 3.423, 18.604], [-11.141, 1.002, 18.56], [-15.19, 2.864, 18.611], [-13.842, 0.46, 18.614], [-4.797, 3.44, 20.946], [-3.392, 0.952, 20.97], [-2.012, 3.869, 21.055], [-7.646, 2.984, 20.921], [-6.227, 0.524, 20.922], [-10.44, 2.459, 20.996], [-9.048, 5.42, 20.942], [-13.199, 1.927, 21.078], [-11.835, 4.868, 21.033], [-0.658, 1.406, 21.075], [-14.535, 4.35, 21.092]]}}], "notes_on_the_results": {"notes": ["in cells 1, 2 and 3 the two interfaces together are rich in the semiconductor's anions, as the search could choose among a face's endings and add atoms; a real contact with fewer to draw on could have another barrier", "the search could add or remove atoms at the chemical potentials given, as if from a reservoir, and the interface energy includes what that gained; had the two crystals been their only source, with pure elements left over, the same cells would give 1.00 J/m², or less if those elements reacted in turn", "the calculated gap is 0.2 to 0.4 eV narrower than the measured one"]}, "run_times": ["structure search with the learned potential PET-MAD, 4 runs (88 to 178 atoms): 423 to 686 s each on 16 vCPUs (AMD EPYC).", "r²SCAN relaxation in our DFT code, 3 runs (126 to 178 atoms): 168 to 624 s each on 16 vCPUs (AMD EPYC).", "r²SCAN single point in our DFT code (126 atoms): 740 s on 16 vCPUs (AMD EPYC).", "r²SCAN single point in our DFT code (129 atoms): 201 s on 16 vCPUs (AMD EPYC).", "r²SCAN single point in our DFT code (178 atoms): 153 s on 60 vCPUs (AMD EPYC)."]}